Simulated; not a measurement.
{"material": "amorphous Ge₃₆Sb₃₂S₃₂", "family": "selector and phase-change alloys", "design": {"base": "Sb", "second": "S", "second_percent": 32, "third": "Ge", "third_percent": 36, "fourth": null, "fourth_percent": 0}, "nominal_atomic_percent": {"Ge": 36.0, "S": 32.0, "Sb": 32.0}, "method": "A learned potential (a NEP) cooled 6 melts of about 100 atoms (starting temperature 1200 K) at 0.7 K/ps, under 0.3 GPa, and another, PET-MAD, annealed them. r²SCAN+rVV10 then relaxed each glass's atoms and volume at 0 K. The melts were cooled under a load, which was chosen to bring six trial glasses near their measured densities. So fast a quench leaves more disorder than a real glass has, and the composition may really crystallise or unmix. VASP then calculated the cells in r²SCAN+rVV10 at one k-point, without spin. A cell counts as relaxed if no force is over 0.15 eV/Å. A learned potential proposes how the ions follow a strain or a field, and directions in which it slides are pinned. That can leave one cell's modulus a fifth too high. The moduli are Voigt's averages, an upper bound. Neighbours are counted within 0.4 Å of the sum of their covalent radii but not across four-membered rings, and their means are over the atoms. The mean bond length averages each kind of bond's median. The formation energy is from the elements' crystals and molecules, whose runs had their own cutoff and k-meshes, with no correction. The electrons' responses are plain r²SCAN's. The spectrum is of independent electrons on a finer mesh, with the empty bands raised by HSE06's shift. Tauc's line is fitted where α is 100,000 to 400,000 per cm. The index is at 1550 nm, from that spectrum alone. The index leaves out the defects' absorption, below the Tauc gap or under 0.25 eV in r²SCAN. A nearly gapless cell's index can be a fifth from the others'.", "check_against_measurements": {"summary": "Against measurements on chalcogenide films and glasses, this method's mean error, and its root-mean-square error in a change, were: density 3% low and 4% (32 cases, and 1 with no value); Young's modulus 14% low and 20% (32 cases); index 7% high and 11% (18 cases); dielectric constant κ 4% high and 24% (8 cases, and 2 with no value); Tauc gap 22% low and 29% (27 cases). Over amorphous materials of all sorts, they were 1% high and 2% for 50 bond lengths, and 1% high and 13% for 53 coordination numbers. Between like materials the Tauc gap did no better than predicting no change. There were too few cases to judge dielectric constant κ. No formation energy or thermal conductivity was compared.", "properties": {"density": {"bar": "met", "least_change_taken_as_resolved": "10%"}, "Young's modulus": {"bar": "missed, with an error in a change of 20%, against a bar of 13% and 44% for predicting no change", "least_change_taken_as_resolved": "22%"}, "refractive index": {"bar": "missed, with an error in a change of 11%, against a bar of 3.5% and 22% for predicting no change", "least_change_taken_as_resolved": "13%"}, "mean bond length": {"bar": "missed, with an error in a change of 2.7% among films, against a bar of 2% and 22% for predicting no change", "least_change_taken_as_resolved": "4%"}, "mean coordination number": {"bar": "missed, with an error in a change of 13% (15% among films), against a bar of 10% and 69% for predicting no change", "least_change_taken_as_resolved": "17%"}}, "failed": {"Tauc gap, between like materials": "an error in a change of 29%, against a bar of 9% and 24% for predicting no change"}}, "remarks": ["Tauc's line is fitted to the cells' mean r²SCAN spectrum of independent electrons, raised by that much, where α is 100,000 to 400,000 cm⁻¹."], "density_g_per_cm3": {"mean": 4.667, "standard_error": 0.027, "cells": 6}, "youngs_modulus_gpa": {"mean": 36.664, "standard_error": 1.407, "cells": 6}, "refractive_index": {"mean": 4.18, "standard_error": 0.093, "cells": 4}, "tauc_gap_ev": {"mean": 0.442, "standard_error": 0.09, "cells": 4}, "mean_coordination": {"mean": 3.083, "standard_error": 0.014, "cells": 6}, "mean_bond_length_angstrom": {"mean": 2.539, "standard_error": 0.005, "cells": 6}, "formation_energy_ev_per_atom": {"mean": -0.037, "standard_error": 0.004, "cells": 6}, "reuss_lower_bound_on_youngs_modulus_gpa": 35.157, "neighbours": {"Ge": {"Ge": {"number": 1.093, "median_distance_angstrom": 2.489}, "S": {"number": 1.606, "median_distance_angstrom": 2.282}, "Sb": {"number": 1.097, "median_distance_angstrom": 2.699}}, "S": {"Ge": {"number": 1.807, "median_distance_angstrom": 2.282}, "Sb": {"number": 0.359, "median_distance_angstrom": 2.525}}, "Sb": {"Ge": {"number": 1.234, "median_distance_angstrom": 2.699}, "S": {"number": 0.359, "median_distance_angstrom": 2.525}, "Sb": {"number": 1.604, "median_distance_angstrom": 2.916}}}, "spectrum": {"note": "Near and below the gap it includes the defect states that so fast a quench leaves.", "photon_energy_ev": [0.4, 0.9, 1.4, 1.9, 2.4, 2.9, 3.4], "epsilon_2": [21.278, 7.319, 9.042, 10.524, 12.33, 13.381, 13.691]}, "notes_on_the_results": {"remarks": ["Cell 1 gave no response to a field. Its gap in r²SCAN is under 0.25 eV, which is too narrow for a finite field.", "Cell 2 gave no response to a field. The electrons didn't reach self-consistency.", "Cell 3 gave no response to a field. Its ε∞ was very uneven or far too large, as a level in the gap can make it, and is left out.", "Cell 4 gave no response to a field. Its gap in r²SCAN is under 0.25 eV, which is too narrow for a finite field.", "HSE06's highest filled and lowest empty levels at Γ, which may be a defect's, lie 0.50, 0.60, 0.60, 0.44 eV apart in the cells. It puts the six levels on each side of the gap 0.28 eV further apart, on average, than r²SCAN does.", "The cells' own indices are 4.173, 4.422, 4.220, 3.953, and those cells' mean density is 4.645 g/cm³.", "These cells' mean spectrum absorbs at the index's wavelength (α is about 80,000 cm⁻¹), so that figure is the real part."]}, "run_times": ["melt and quench on a learned NEP in LAMMPS, and an anneal on PET-MAD-S 1.6, 6 runs (100 atoms): 1,086 to 1,177 s each on 4 vCPUs (AMD EPYC).", "r²SCAN+rVV10 relaxation in VASP, 6 runs (100 atoms): 507 to 790 s each on 16 vCPUs (AMD EPYC, Intel Xeon).", "r²SCAN response to a field in VASP, with no result, 3 runs: 91 to 16,373 s each on 16 vCPUs (AMD EPYC).", "r²SCAN+rVV10 elastic constants in VASP, 6 runs (100 atoms): 599 to 1,449 s each on 16 vCPUs (AMD EPYC, Intel Xeon).", "HSE06 levels in VASP, 4 runs (100 atoms): 123 to 183 s each on 16 vCPUs (AMD EPYC).", "r²SCAN optical spectrum in VASP, 4 runs (100 atoms): 475 to 555 s each on 16 vCPUs (AMD EPYC, Intel Xeon).", "r²SCAN response to a field in VASP (100 atoms): 4,189 s on 16 vCPUs (AMD EPYC).", "r²SCAN+rVV10 force constants in VASP (100 atoms): 602 s on 16 vCPUs (Intel Xeon)."]}